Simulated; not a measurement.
{"material": "HfO2 with Sc on 6.25% of the cation sites and P on 6.25% of the cation sites, stress-free", "series": ["HfO2 with 2 Sc on cation sites and 2 X on cation sites, in a cell of 32 formula units, stress-free: the element X changes", "Fluorite oxides with 2 Sc on cation sites and 2 P on cation sites, in a cell of 32 formula units, stress-free: the host changes", "HfO2 with 2 X on cation sites and 2 P on cation sites, in a cell of 32 formula units, stress-free: the element X changes", "HfO2 with n Sc on cation sites and n P on cation sites, in a cell of 32 formula units, stress-free: the number n changes"], "method": "Plane-wave PAW DFT in our DFT code, with static nuclei, in a neutral periodic cell of 32 formula units, Hf28Sc2P2O64. Structures were searched with the learned potential PET-MAD, which also proposed the steps, and relaxed on r²SCAN+rVV10's forces at the k-point (¼, ¼, ¼). Values in r²SCAN, PBEsol and LDA are each relaxed again in that functional, on its own lattice, and HSE06's are single points on the r²SCAN+rVV10 structures. Energies, gaps and charges are taken on four k-points that include Γ, after a search for lower electronic states, which also tries spin in the main method, and in the others if the gap is narrow. A gap is between the last filled and the first empty level there, a defect's included. The smooth cutoff is centred at 570 eV, or 510 eV in HSE06. The cell's edges are free and its angles held. The polar phase's long axis is a, its polar and spacer layers alternate along b, and its polar axis is c. Space groups are those of the pure oxides. The starting state was tested for a plateau by relaxing its atoms further, towards 0.001 eV/Å, and then its cell if they moved, and any fall of over 0.5 meV per formula unit was kept. The reversed states and any minimum on a route weren't tested so. The cations are in one fixed quasi-random arrangement. Coordinations are Hoppe's effective ones, with their weighted bond lengths. The dopants' and vacancies' sites aren't searched again in the reversed state, so it can differ in energy. Uniform reversal is a climbing elastic band on which the rows of anions along c are held in step, as is the ions' net shift along a and b. The atoms are otherwise free. A barrier is its top over the starting state. That top wasn't tested for a second unstable direction, so a lower way may lie beside it. The polarisation is half the charge that a reversal moves along c, by Berry phases. Those phases, and the images' and the reversed state's energies, are at (¼, ¼, ¼). The steepest slope is the field along c at which the band's own path would run downhill throughout. Nothing is relaxed in a field, so it only estimates the intrinsic coercive field. Real films switch by nuclei and moving walls, at lower fields. The free path holds no atoms, and its barrier depends on the cell's size. It was searched with PET-MAD, on which its way between the saddles rests. The other methods have only the saddle that is highest in the main one.", "known_errors": ["The checks against measurements give mean differences, for r²SCAN+rVV10 unless another method is named. Our marks were set beforehand. A value's is in brackets, and changes between compositions or stresses have to be within 50% of their size, with 80% going the right way.", "The polarisation by the tetragonal route, against spontaneous ones inferred from Y-doped HfO2 films: 12% off on 3 values (mark 20%). This met our marks.", "That polarisation, against √3 times the remanent one of (111) HfO2 films with Ce, Y or Zr: 2.1 times as large on 5 values (mark 20%); the changes are 46% off; 2 of 2 go the right way. This missed our marks. A remanent value counts only the part of a film that is polar and switches.", "The steepest slope of a uniform reversal's energy against its polarisation, on the route where it's least, against the coercive fields along c of (111) HfO2 films with Ce, Y or Zr: 7.7 times as large on 5 values (mark 50%). This missed our marks. Films switch by nuclei and moving walls.", "Barriers have no measured values. Other dopants weren't checked, nor the effects of vacancies or strain.", "VASP's r²SCAN+rVV10 differs by 4% on 22 barriers (of 74 meV per formula unit on average).", "In undoped crystals, on 24 barriers (of 106 meV per formula unit on average), the differences from the RPA are 5% for r²SCAN+rVV10, 7% for r²SCAN, 5% for PBEsol, 9% for LDA and 12% for HSE06.", "The free path is searched twice, the second time harder, and the lower sound one is kept. ", "Our DFT code warns that the Berry phases' mesh is coarse, but 2×2×4 k-points changed 15 polarisations by 0.3% at most.", "Another quasi-random arrangement of the dopants changed 48 uniform barriers by 11% on average, and 37 meV per formula unit at most."], "doubts": ["Some of these results are doubtful; see the notes after them."], "starting_state": {"r²SCAN+rVV10": {"a_b_c_A": [5.267, 5.001, 5.042], "volume_per_cation_site_A3": 33.2, "by_element": {"Sc": {"coordination": 6.0, "bond_A": 2.121, "bader_charge_e": 2.13}, "Hf": {"coordination": 6.3, "bond_A": 2.113, "bader_charge_e": 2.73}, "P": {"coordination": 4.4, "bond_A": 1.617, "bader_charge_e": 3.79}, "O": {"coordination": 3.0, "bond_A": 2.046, "bader_charge_e": -1.38}}, "mean_anion_shifts_from_fluorite_A": {"tetragonal_along_a": 0.383, "polar_along_c": 0.213, "antipolar_along_c": 0.268}}, "gap_eV": {"r²SCAN+rVV10": 4.75, "HSE06": 5.93}}, "uniform_reversal": {"by the tetragonal structure": {"motion": "The threefold oxygens go back through their fluorite sites, and the same layers end polar.", "barrier_meV_per_formula_unit": {"r²SCAN+rVV10": 27.5, "r²SCAN": 26.9, "PBEsol": 24.3, "LDA": 26.6, "HSE06": 26.3}, "polarisation_uC_per_cm2": {"r²SCAN+rVV10": 40.0, "r²SCAN": 37.9, "PBEsol": 41.0, "LDA": 44.0}, "reversed_state's_energy_meV_per_formula_unit": {"r²SCAN+rVV10": 24.6, "r²SCAN": 25.4, "PBEsol": 18.7, "LDA": 17.5}, "no_field": "In r²SCAN+rVV10, r²SCAN, PBEsol and LDA the band takes another way, or is too irregular for one.", "r²SCAN+rVV10": {"tetragonal_minimum": "a distorted one, in which only 54% of the Hf and Zr that could have eight bonds keep them", "note": "A structure on the way lies below both polar states, so they're only metastable against it.", "anions'_mean_travel_against_the_cations_A": 0.43, "effective_charge_of_an_anion_over_that_travel_e": -1.93, "images": {"charge_switched_uC_per_cm2": [0.0, 3.6, 15.2, 29.8, 21.9, 30.1, 38.4, 44.9, 51.1, 53.7, 58.7, 66.1, 73.3, 77.8, 80.1], "energy_meV_per_formula_unit": [0.0, 2.9, -9.7, -18.1, -7.5, -20.0, -56.7, -73.8, -81.5, -73.0, -48.9, -17.3, 15.9, 27.4, 24.6], "largest_force_left_eV_per_A": 0.05}}, "top": {"r²SCAN+rVV10": {"a_b_c_A": [5.286, 5.001, 5.03], "volume_per_cation_site_A3": 33.24, "by_element": {"Sc": {"coordination": 6.1, "bond_A": 2.132, "bader_charge_e": 2.13}, "Hf": {"coordination": 6.3, "bond_A": 2.112, "bader_charge_e": 2.73}, "P": {"coordination": 4.4, "bond_A": 1.635, "bader_charge_e": 3.75}, "O": {"coordination": 3.0, "bond_A": 2.047, "bader_charge_e": -1.38}}, "mean_anion_shifts_from_fluorite_A": {"tetragonal_along_a": 0.386, "polar_along_c": -0.205, "antipolar_along_c": -0.236}}, "gap_eV": {"r²SCAN+rVV10": 4.51, "HSE06": 5.65}}}, "with the layers changing roles": {"motion": "The spacer layers turn polar as the polar ones turn into spacers. Halfway is the Pbcn structure, or the tetragonal one where the antipolar shift vanishes.", "no_band_to_a_reversed_state": "In r²SCAN+rVV10 the reversed state relaxed to a structure nearer to the tetragonal phase. It ended 0.34 Å rms from the pure tetragonal phase, with 0 atoms over 0.7 Å from its sites, and 10% of the way to the antipolar phase."}, "across the cation planes": {"motion": "The threefold oxygens go on through a plane of cations, by the Pbcm structure. That moves charge the opposite way to the other two routes.", "barrier_meV_per_formula_unit": {"r²SCAN+rVV10": 171.6, "r²SCAN": 185.4, "PBEsol": 168.9, "LDA": 162.8, "HSE06": 201.2}, "polarisation_uC_per_cm2": {"r²SCAN+rVV10": 81.6, "r²SCAN": 83.0, "PBEsol": 80.9, "LDA": 80.6}, "steepest_slope_as_a_field_there_and_back_MV_per_cm": {"r²SCAN+rVV10": [34.3, 42.4], "r²SCAN": [39.4, 44.0], "PBEsol": [29.4, 41.3], "LDA": [29.6, 38.9]}, "reversed_state's_energy_meV_per_formula_unit": {"r²SCAN+rVV10": -7.6, "r²SCAN": -9.6, "PBEsol": -2.9, "LDA": 0.5}, "r²SCAN+rVV10": {"anions'_mean_travel_against_the_cations_A": 0.821, "effective_charge_of_an_anion_over_that_travel_e": -2.06, "images": {"charge_switched_uC_per_cm2": [0.0, 4.5, 12.3, 20.3, 26.4, 34.7, 50.5, 68.5, 85.4, 108.9, 127.6, 141.1, 149.6, 157.1, 163.3], "energy_meV_per_formula_unit": [0.0, 33.9, 34.7, 65.1, 112.2, 108.8, 132.5, 161.8, 171.4, 147.2, 105.8, 70.7, 61.3, 0.9, -7.6], "largest_force_left_eV_per_A": 0.08}}, "top": {"r²SCAN+rVV10": {"a_b_c_A": [5.237, 4.949, 4.993], "volume_per_cation_site_A3": 32.35, "by_element": {"Sc": {"coordination": 5.6, "bond_A": 2.099, "bader_charge_e": 2.11}, "Hf": {"coordination": 6.1, "bond_A": 2.113, "bader_charge_e": 2.71}, "P": {"coordination": 4.4, "bond_A": 1.606, "bader_charge_e": 3.8}, "O": {"coordination": 2.8, "bond_A": 2.033, "bader_charge_e": -1.37}}, "mean_anion_shifts_from_fluorite_A": {"tetragonal_along_a": 0.343, "polar_along_c": 0.631, "antipolar_along_c": 0.596}}, "gap_eV": {"r²SCAN+rVV10": 4.17, "HSE06": 5.29}}}}, "easiest_uniform_route": {"r²SCAN+rVV10": "by the tetragonal structure", "r²SCAN": "by the tetragonal structure", "PBEsol": "by the tetragonal structure", "LDA": "by the tetragonal structure", "HSE06": "by the tetragonal structure"}, "lowest_free_path_found": {"search": "PET-MAD relaxed 8 paths, towards 2 reversed states. The one that was kept, by its r²SCAN+rVV10 top, began as the route by the tetragonal structure, taken as a moving front. It has 1 high summit in PET-MAD, of which r²SCAN+rVV10 refined 1.", "barrier_meV_per_formula_unit": {"r²SCAN+rVV10": 25.5, "r²SCAN": 25.9, "PBEsol": 20.6, "LDA": 20.3, "HSE06": 25.1}, "note": "Its rows of oxygen are in step at its top, as at a saddle of uniform reversal, though a single atom can lead the motion there.", "PET-MAD": {"deepest_well_on_the_way_under_both_polar_states_meV_per_formula_unit": 81}, "r²SCAN+rVV10": {"barrier_eV_per_cell": 0.82, "rows_of_oxygen_at_the_top": {"under a fifth of the way": 0, "on their way": 0, "over four fifths of the way": 8}}, "top": {"r²SCAN+rVV10": {"a_b_c_A": [5.276, 4.998, 5.031], "volume_per_cation_site_A3": 33.17, "by_element": {"Sc": {"coordination": 6.1, "bond_A": 2.135, "bader_charge_e": 2.13}, "Hf": {"coordination": 6.3, "bond_A": 2.113, "bader_charge_e": 2.73}, "P": {"coordination": 4.5, "bond_A": 1.645, "bader_charge_e": 3.75}, "O": {"coordination": 3.0, "bond_A": 2.048, "bader_charge_e": -1.38}}, "mean_anion_shifts_from_fluorite_A": {"tetragonal_along_a": 0.377, "polar_along_c": -0.203, "antipolar_along_c": -0.231}}, "gap_eV": {"r²SCAN+rVV10": 4.52, "HSE06": 5.67}}}, "changes": {"from": "HfO2, stress-free", "the barrier to uniform reversal by the tetragonal structure, in meV per formula unit": {"r²SCAN+rVV10": -58.1, "r²SCAN": -57.7, "PBEsol": -55.5, "LDA": -52.3, "HSE06": -53.9, "methods_agree_on_the_sign": "yes"}, "the barrier to uniform reversal across the cation planes, in meV per formula unit": {"r²SCAN+rVV10": 3.9, "r²SCAN": 3.4, "PBEsol": -1.6, "LDA": -3.4, "HSE06": 1.1, "methods_agree_on_the_sign": "no"}, "the barrier on the lowest free path found, in meV per formula unit": {"r²SCAN+rVV10": -35.4, "r²SCAN": -39.5, "PBEsol": -39.4, "LDA": -39.4, "methods_agree_on_the_sign": "yes", "note": "The two paths lead to different reversed states, by different routes, which the methods can rank differently. The two paths differ in kind, as only one has its rows in step at its top."}, "the polarisation that reverses by the tetragonal structure, in μC/cm²": {"r²SCAN+rVV10": -13.9, "r²SCAN": -14.3, "PBEsol": -13.4, "LDA": -12.9, "methods_agree_on_the_sign": "yes"}, "the polarisation that reverses across the cation planes, in μC/cm²": {"r²SCAN+rVV10": 13.4, "r²SCAN": 13.7, "PBEsol": 13.2, "LDA": 13.2, "methods_agree_on_the_sign": "yes"}}, "r²SCAN+rVV10_structure_at_the_top_by_the_tetragonal_structure": {"cell_A": [[10.571, 0.0, 0.0], [0.0, 10.003, 0.0], [0.0, 0.0, 10.059]], "fractional_positions": {"Sc": "0.9906 0.0032 0.0317; 0.4656 0.4977 0.5174", "Hf": "0.9879 0.0096 0.5287; 0.0105 0.2442 0.2700; 0.0210 0.2415 0.7806; 0.9799 0.4979 0.0254; 0.9807 0.5076 0.5341; 0.0121 0.7469 0.2817; 0.0150 0.7423 0.7870; 0.2642 0.0012 0.2722; 0.2598 0.9949 0.7687; 0.2378 0.2348 0.0205; 0.2381 0.2392 0.5242; 0.2687 0.5064 0.7702; 0.2403 0.7327 0.0393; 0.2276 0.7317 0.5294; 0.4905 0.0035 0.0280; 0.4826 0.0006 0.5282; 0.5131 0.2408 0.2754; 0.5152 0.2420 0.7745; 0.4823 0.5149 0.0261; 0.5242 0.7427 0.2751; 0.7668 0.0101 0.2807; 0.7764 0.0203 0.7771; 0.7326 0.2400 0.0315; 0.7293 0.2436 0.5271; 0.7646 0.5038 0.2816; 0.7625 0.5041 0.7742; 0.7440 0.7420 0.0367; 0.7355 0.7450 0.5323", "P": "0.2611 0.4866 0.2691; 0.5725 0.7704 0.7853", "O": "0.1423 0.1099 0.1538; 0.1085 0.1222 0.4006; 0.1401 0.1081 0.6520; 0.1183 0.1060 0.9029; 0.0709 0.3360 0.0937; 0.1825 0.3746 0.3420; 0.0698 0.3402 0.5980; 0.1780 0.3451 0.8552; 0.1606 0.5851 0.1891; 0.0823 0.6344 0.4275; 0.1263 0.6013 0.6664; 0.0998 0.6162 0.9252; 0.0803 0.8355 0.1119; 0.1773 0.8497 0.3603; 0.0754 0.8499 0.6185; 0.1894 0.8361 0.8600; 0.3895 0.1441 0.1444; 0.3585 0.1303 0.3986; 0.3897 0.1379 0.6483; 0.3654 0.1132 0.8966; 0.3159 0.4169 0.1349; 0.4200 0.3886 0.3533; 0.3215 0.3896 0.6116; 0.4205 0.3856 0.8723; 0.4018 0.6567 0.1481; 0.3153 0.5923 0.3759; 0.3694 0.6357 0.6357; 0.3408 0.6117 0.9184; 0.3283 0.9057 0.1007; 0.4257 0.8887 0.3614; 0.3189 0.9036 0.5986; 0.4605 0.8541 0.8503; 0.6363 0.1035 0.1522; 0.6082 0.1088 0.4051; 0.6400 0.1108 0.6534; 0.6170 0.1041 0.9006; 0.5683 0.3454 0.1065; 0.6763 0.3438 0.3559; 0.5731 0.3544 0.6157; 0.6738 0.3536 0.8651; 0.6453 0.6052 0.1512; 0.6003 0.6135 0.4132; 0.6343 0.6450 0.6864; 0.5867 0.6478 0.9057; 0.5852 0.8498 0.1118; 0.6759 0.8537 0.3697; 0.5712 0.8525 0.6397; 0.6941 0.8425 0.8481; 0.8842 0.1425 0.1547; 0.8598 0.1445 0.4043; 0.8899 0.1463 0.6524; 0.8664 0.1527 0.9020; 0.8200 0.4010 0.1082; 0.9309 0.4077 0.3538; 0.8120 0.4131 0.6010; 0.9292 0.4093 0.8455; 0.8948 0.6366 0.1545; 0.8472 0.6422 0.4038; 0.8834 0.6478 0.6562; 0.8507 0.6345 0.9054; 0.8287 0.8996 0.1165; 0.9294 0.9080 0.3607; 0.8218 0.9115 0.6036; 0.9294 0.9068 0.8582"}}, "notes_on_the_results": {"doubts": ["In r²SCAN+rVV10 the band by the tetragonal structure passes through a structure 82 meV per formula unit below both polar states. The barrier that is given counts from the start, and the climb out of that structure is larger.", "In PET-MAD the free path passes through a structure 81 meV per formula unit below both polar states. The barrier that is given counts from the start, and the climb out of that structure is larger."]}, "run_times": ["tighter r²SCAN+rVV10 relaxations of the phases in our DFT code, 12 runs (96 atoms): 52 to 210 s each on 8 vCPUs (AMD EPYC, Intel Xeon).", "one route's r²SCAN+rVV10 relaxations and elastic bands in our DFT code, with starts and steps from PET-MAD, 4 runs (96 atoms): 468 to 5,918 s each on 8 vCPUs (AMD EPYC, Intel Xeon).", "a search for paths with PET-MAD, and its r²SCAN+rVV10 saddles in our DFT code, 2 runs (96 atoms): 1,073 to 1,445 s each on 16 vCPUs (AMD EPYC, Intel Xeon).", "r²SCAN+rVV10 single points in our DFT code, with a search for lower electronic states and Bader charges (96 atoms): 2,134 s on 8 vCPUs (Intel Xeon).", "the phases, bands and saddle relaxed again in r²SCAN, in our DFT code, with steps from PET-MAD (96 atoms): 6,117 s on 8 vCPUs (Intel Xeon).", "tighter r²SCAN relaxations of the phases in our DFT code (96 atoms): 525 s on 8 vCPUs (Intel Xeon).", "r²SCAN single points in our DFT code, with a search for lower electronic states (96 atoms): 762 s on 8 vCPUs (AMD EPYC).", "the phases, bands and saddle relaxed again in PBEsol, in our DFT code, with steps from PET-MAD (96 atoms): 2,905 s on 8 vCPUs (AMD EPYC).", "tighter PBEsol relaxations of the phases in our DFT code (96 atoms): 312 s on 8 vCPUs (AMD EPYC).", "PBEsol single points in our DFT code, with a search for lower electronic states (96 atoms): 341 s on 8 vCPUs (Intel Xeon).", "the phases, bands and saddle relaxed again in LDA, in our DFT code, with steps from PET-MAD (96 atoms): 4,075 s on 8 vCPUs (AMD EPYC).", "tighter LDA relaxations of the phases in our DFT code (96 atoms): 159 s on 8 vCPUs (AMD EPYC).", "LDA single points in our DFT code, with a search for lower electronic states (96 atoms): 144 s on 8 vCPUs (AMD EPYC).", "HSE06 single points in our DFT code, with a search for lower electronic states, 2 runs (96 atoms): 15 to 80 s each on one H100.", "r²SCAN+rVV10 single points in our DFT code, with a search for lower electronic states and Berry phases (96 atoms): 1,904 s on 8 vCPUs (AMD EPYC).", "r²SCAN single points in our DFT code, with a search for lower electronic states and Berry phases (96 atoms): 3,428 s on 8 vCPUs (Intel Xeon).", "PBEsol single points in our DFT code, with a search for lower electronic states and Berry phases (96 atoms): 678 s on 8 vCPUs (AMD EPYC).", "LDA single points in our DFT code, with a search for lower electronic states and Berry phases (96 atoms): 395 s on 8 vCPUs (AMD EPYC).", "r²SCAN+rVV10 single points in our DFT code, with a search for lower electronic states (96 atoms): 601 s on 8 vCPUs (Intel Xeon)."]}